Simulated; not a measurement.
{"conductor": "Nb (bcc)", "space_group": "Im-3m (229)", "shape": "a free-standing (110) film", "atoms_in_the_bare_cut's_repeat": "Nb3", "cover_on_the_upper_face": "N", "nominal_thickness_nm_at_r²SCAN's_lattice": 0.7, "series": ["The (110) films of Nb (bcc), with N on the upper face", "Covers on the 0.70 nm (110) film of Nb (bcc)"], "about": "The ballistic conductance counts the channels that are open along the current, with the atoms at rest. It's the most that this perfect periodic structure could pass, with ideal contacts, and isn't a resistivity: a real line conducts far less once it's longer than a mean free path, and roughness can scatter its surface's states most.", "method": "Plane-wave PAW DFT in VASP, in r²SCAN, PBEsol and RPBE, at 450 eV, with the datasets N and Nb_pv, about 13 Å of vacuum and no dipole correction. The structure is r²SCAN's, and in PBEsol and RPBE it's scaled evenly to that method's own bulk volume, without being relaxed again. The self-consistent run, which gives the work function, has a Gaussian smearing of 0.06 eV, and k-points that span 60 Å or more. In its fixed potential we took the bands and their slopes at 1236 k-points in r²SCAN, on a mesh that is 3 times as fine near the Fermi level. Our own script then continued each level linearly across its cell of that mesh, found the chemical potential at 300 K, and averaged the number of open channels over the electrons' energies. The bulk's values are calculated likewise, along the same direction. The nominal thickness is that of a layer that holds the conductor's atoms at the bulk's mean volume for an atom. The adsorption energy is over the bare film and half of a molecule of N2, at 0 K and with no zero-point energy, so a negative one binds. 1 fΩ m² is 10⁻¹⁵ Ω m², and one quantum is 77.5 µS.", "structure_found_by": "It's a flat cut through the crystal. It keeps r²SCAN's bulk lattice along its plane, in the shortest repeat. PBEsol relaxed all its atoms, both as cut and from a shaken start with no symmetry. The shaken one ended no lower, to within 4 meV, so r²SCAN then relaxed the other. Longer repeats and other packings weren't searched, so it needn't be the lowest form, and a real film might reconstruct or break up. One N atom in each 2 of those repeats was then set on the upper face at 6 places in turn, and the whole film was shaken and relaxed in PBEsol. Those ended up to 0.01 eV apart, and r²SCAN relaxed the lowest, in any symmetry that it nearly had and that cost it no energy. Other coverages, other orders and starts beneath the face weren't tried. The cover has one atom in every 2 repeats of the bare film, or 6.4 per nm². It's perfectly ordered, so it changes the bands but scatters nothing. Its atoms lie 3.3 Å apart, in rows that are 4.7 Å apart and run at 55° to [1-1-1] and 0° to [001]. r²SCAN's relaxation has 0.1 eV of smearing, and k-points that span 40 Å or more. With those it also tried a start with parallel moments and one with mixed signs. No moment of 0.1 μB stayed that lowers the cell by 3 meV, so the final runs start with no spin.", "tests": "Our sums gave free electrons' exact conductance within 1% in one, two and three dimensions, but they can miscount at a node or a small gap, usually upwards, unless the mesh there is very fine. Several metals' bulk conductances are within about 1% of those that a second code, our DFT code, gave by another method, and CoSi's and CuAl2's within 3%. A finer mesh moved most tested bulks' by at most about 1%. In seven films, of Cu, Ru, Mo, NiAl, MoP, CoSi and NbAs, a cutoff of 600 eV, 5 Å more vacuum, denser k-points or a finer mesh for the bands moved r²SCAN's conductance by at most 1.1%, its excess energy by 0.4% and its work function by 0.03 eV (0.7%). ", "lab_check": "The conductance hasn't been checked against measurements. The work functions missed our check, on 24 clean faces of ten elements, in films of 1.5 nm or more, against Derry, Kern and Worth's recommended values (as arXiv:1902.07811 quotes them). On average r²SCAN's were 0.28 eV (5.9%) off, PBEsol's 0.20 eV (4.2%) and RPBE's 0.41 eV (8.7%), mostly too low, where our mark was 5%. Their changes between faces were 38 to 43% off, against a mark of 35%, though about 89% had the right sign.", "results": {"r²SCAN": {"ballistic_conductance_along": {"[1-1-1]": {"in_quanta_of_2e2_over_h_per_nm_of_width": 8.58, "per_area_of_the_cross_section_per_fOhm_m2": 0.944, "the_bulk's_per_fOhm_m2": 1.85, "over_the_bulk's": 0.511, "over_the_bare_film's": 0.677, "quanta_with_the_chemical_potential_shifted_by_eV": {"-0.2": 8.58, "-0.1": 8.74, "+0.1": 8.82, "+0.2": 9.55}, "conductivity_over_the_bulk's_if_all_states_had_one_lifetime": 0.345}, "[001]": {"in_quanta_of_2e2_over_h_per_nm_of_width": 10.6, "per_area_of_the_cross_section_per_fOhm_m2": 1.17, "the_bulk's_per_fOhm_m2": 1.91, "over_the_bulk's": 0.612, "over_the_bare_film's": 0.689, "quanta_with_the_chemical_potential_shifted_by_eV": {"-0.2": 10.7, "-0.1": 10.8, "+0.1": 10.4, "+0.2": 11.0}, "conductivity_over_the_bulk's_if_all_states_had_one_lifetime": 0.505}}, "density_of_states_at_the_chemical_potential_per_eV_and_atom_of_the_conductor": 1.05, "the_bulk's_density_of_states": 1.43, "mean_of_the_two_faces'_work_functions_eV": 4.55, "adsorption_energy_eV_per_atom": -2.07}, "PBEsol": {"lengths_scaled_by": 0.9894, "ballistic_conductance_along": {"[1-1-1]": {"in_quanta_of_2e2_over_h_per_nm_of_width": 9.3, "per_area_of_the_cross_section_per_fOhm_m2": 1.03, "the_bulk's_per_fOhm_m2": 1.92, "over_the_bulk's": 0.539, "over_the_bare_film's": 0.677, "quanta_with_the_chemical_potential_shifted_by_eV": {"-0.2": 8.79, "-0.1": 9.14, "+0.1": 9.19, "+0.2": 9.85}, "conductivity_over_the_bulk's_if_all_states_had_one_lifetime": 0.359}, "[001]": {"in_quanta_of_2e2_over_h_per_nm_of_width": 10.6, "per_area_of_the_cross_section_per_fOhm_m2": 1.18, "the_bulk's_per_fOhm_m2": 1.98, "over_the_bulk's": 0.598, "over_the_bare_film's": 0.648, "quanta_with_the_chemical_potential_shifted_by_eV": {"-0.2": 10.9, "-0.1": 11.0, "+0.1": 10.1, "+0.2": 10.8}, "conductivity_over_the_bulk's_if_all_states_had_one_lifetime": 0.475}}, "density_of_states_at_the_chemical_potential_per_eV_and_atom_of_the_conductor": 1.07, "the_bulk's_density_of_states": 1.44, "mean_of_the_two_faces'_work_functions_eV": 4.59, "adsorption_energy_eV_per_atom": -1.96}, "RPBE": {"lengths_scaled_by": 1.0061, "ballistic_conductance_along": {"[1-1-1]": {"in_quanta_of_2e2_over_h_per_nm_of_width": 8.76, "per_area_of_the_cross_section_per_fOhm_m2": 0.958, "the_bulk's_per_fOhm_m2": 1.84, "over_the_bulk's": 0.522, "over_the_bare_film's": 0.672, "quanta_with_the_chemical_potential_shifted_by_eV": {"-0.2": 8.42, "-0.1": 8.76, "+0.1": 8.96, "+0.2": 9.58}, "conductivity_over_the_bulk's_if_all_states_had_one_lifetime": 0.348}, "[001]": {"in_quanta_of_2e2_over_h_per_nm_of_width": 10.5, "per_area_of_the_cross_section_per_fOhm_m2": 1.15, "the_bulk's_per_fOhm_m2": 1.89, "over_the_bulk's": 0.606, "over_the_bare_film's": 0.667, "quanta_with_the_chemical_potential_shifted_by_eV": {"-0.2": 10.5, "-0.1": 10.7, "+0.1": 10.1, "+0.2": 10.8}, "conductivity_over_the_bulk's_if_all_states_had_one_lifetime": 0.49}}, "density_of_states_at_the_chemical_potential_per_eV_and_atom_of_the_conductor": 1.15, "the_bulk's_density_of_states": 1.55, "mean_of_the_two_faces'_work_functions_eV": 4.36, "adsorption_energy_eV_per_atom": -1.57}}, "agreement_on_the_conductance_per_area": {"[1-1-1]": {"range_across_methods_as_percent_of_their_mean": 9, "it_is": "below the bulk's in every method"}, "[001]": {"range_across_methods_as_percent_of_their_mean": 3, "it_is": "below the bulk's in every method"}}, "inside_the_film": {"about": "In r²SCAN. The shares of the conductance along [1-1-1] weigh each state by its projections on the atoms' spheres, which favour d orbitals.", "layers": 3, "spacings_of_the_top_layers_in_the_bulk_and_here_A": [[2.348, 2.408], [2.347, 2.234]], "the_cover": {"atoms_per_nm2": 6.4, "height_over_the_conductor's_highest_atom_A": 0.77, "bonds_within_1.25_times_its_shortest_A": {"Nb": [1.96, 1.96, 2.34]}, "percent_of_the_conductance": 1.4}, "percent_of_the_conductance_by_layer_from_the_top": [["Nb2", 33.0], ["Nb2", 22.3], ["Nb2", 43.3]]}, "structure_in_r²SCAN": {"repeat_A": [[1.9167, 2.7107, 0.0], [-3.8334, 2.7106, 0.0]], "currents'_directions": {"[1-1-1]": [1.0, 0.0, 0.0], "[001]": [0.577, 0.816, 0.0]}, "atoms_A": [["Nb", -0.014, 0.017, 7.523], ["Nb", 0.935, 1.379, 9.686], ["Nb", -0.034, 0.031, 12.069], ["Nb", -0.984, 2.736, 7.594], ["Nb", -0.028, 4.093, 9.899], ["Nb", -0.986, 2.738, 12.332], ["N", 0.816, 1.464, 13.099]]}, "run_times": ["r²SCAN relaxation of a bulk crystal, in VASP, 2 runs (1 atoms): 17 to 34 s each on 16 vCPUs (AMD EPYC).", "r²SCAN bands of a bulk crystal, in VASP (1 atoms): 292 s on 16 vCPUs (Intel Xeon).", "PBEsol relaxation of a bulk crystal, in VASP, 2 runs (1 atoms): 4 to 11 s each on 16 vCPUs (AMD EPYC).", "PBEsol bands of a bulk crystal, in VASP (1 atoms): 96 s on 16 vCPUs (AMD EPYC).", "RPBE relaxation of a bulk crystal, in VASP, 2 runs (1 atoms): 6 to 15 s each on 16 vCPUs (AMD EPYC, Intel Xeon).", "RPBE bands of a bulk crystal, in VASP (1 atoms): 129 s on 16 vCPUs (AMD EPYC).", "PBEsol relaxation of a film, in VASP, 9 runs (3 to 7 atoms): 42 to 1,150 s each on 16 vCPUs (AMD EPYC, Intel Xeon).", "r²SCAN relaxation of a film, in VASP, 2 runs (3 to 7 atoms): 122 to 1,260 s each on 16 vCPUs (AMD EPYC, Intel Xeon).", "r²SCAN single point of a film, in VASP, 5 runs (3 to 7 atoms): 122 to 956 s each on 16 vCPUs (AMD EPYC, Intel Xeon).", "r²SCAN bands of a film, in VASP, 2 runs (3 to 7 atoms): 1,174 to 4,158 s each on 16 vCPUs (AMD EPYC).", "r²SCAN single point of a bulk crystal, in VASP (1 atoms): 78 s on 16 vCPUs (AMD EPYC).", "PBEsol bands of a film, in VASP, 2 runs (3 to 7 atoms): 581 to 5,235 s each on 16 vCPUs (Intel Xeon).", "PBEsol single point of a bulk crystal, in VASP (1 atoms): 40 s on 16 vCPUs (Intel Xeon).", "RPBE bands of a film, in VASP, 2 runs (3 to 7 atoms): 940 to 2,278 s each on 16 vCPUs (AMD EPYC, Intel Xeon).", "RPBE single point of a bulk crystal, in VASP (1 atoms): 26 s on 16 vCPUs (AMD EPYC).", "PBEsol relaxation of a film, in VASP, which ended unfinished (7 atoms): 1,541 s on 16 vCPUs (Intel Xeon).", "r²SCAN relaxation of a molecule, in VASP, 2 runs (2 atoms): 21 to 35 s each on 16 vCPUs (AMD EPYC).", "r²SCAN single point of a molecule, in VASP (2 atoms): 20 s on 16 vCPUs (AMD EPYC).", "PBEsol single point of a film, in VASP (3 atoms): 43 s on 16 vCPUs (Intel Xeon).", "PBEsol relaxation of a molecule, in VASP, 2 runs (2 atoms): 8 to 25 s each on 16 vCPUs (AMD EPYC, Intel Xeon).", "PBEsol single point of a molecule, in VASP (2 atoms): 11 s on 16 vCPUs (AMD EPYC).", "RPBE single point of a film, in VASP (3 atoms): 50 s on 16 vCPUs (Intel Xeon).", "RPBE relaxation of a molecule, in VASP, 2 runs (2 atoms): 7 to 18 s each on 16 vCPUs (AMD EPYC, Intel Xeon).", "RPBE single point of a molecule, in VASP (2 atoms): 19 s on 16 vCPUs (AMD EPYC)."]}